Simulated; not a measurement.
{"formula": "Nd(OH)2Cl", "space_group": "P2_1/m", "property": "relaxed structure and formation energy", "method": {"name": "r²SCAN", "program": "our DFT code", "known_error": "On compounds of trivalent lanthanides with 4f in the core in our tests, it missed measured volumes by 1.5% and five formation enthalpies by 0.1 eV per atom on average. Its competing phases and elements may have used one too. Put on one zero, their energies agreed within 0.13 meV per atom in nine of ten, but about one magnetic run in fifty ended in another state."}, "notes": ["A learned potential took the relaxation's first steps, and DFT finished it. No distortion of lower symmetry was looked for, except any that an order of spins or orbitals brings, so the crystal may be unstable against one.", "The hull is built from a list of measured and predicted phases of these elements, in the same method. Most of those were relaxed by a learned potential and then loosely by DFT, which in a few left the potential's cell as it was.", "The formation energy leaves out zero-point energy, which matters with so much hydrogen.", "A label such as O1 counts that element's sites, in the structure's order.", "Nd is calculated as trivalent, with its 4f electrons held in the core, so their moment and levels are left out. Its PAW file is pslibrary's, regenerated with an added f projector that was set by agreement with VASP.", "Holding 4f in the core leaves false steps in formation energy from one lanthanide to the next. In our tests against measurement, and relative to La₂O₃, the sesquioxides in plain r²SCAN are bound too weakly by 0.4 eV for each Pr, 0.25 for Nd and 0.1 for Sm, and too strongly by up to 0.1 for Tb to Er and 0.2 for Tm. Gd's and Lu's, with 4f in the valence, are 0.15 and 0.2 too weak on that scale. The steps are smaller in alloys. The energy above the hull mostly cancels these steps. A frozen 4f shell overstates the lanthanides' contraction. In our r²SCAN tests against measured cells, insulators' volumes were typically 2% too large with Pr or Nd and 1 to 2% too small with Dy to Tm, against 0.5% too large with Y, La or Lu.", "The gap in r²SCAN is usually too narrow, but the 4f levels that are left out, above all Pr's and Tb's, can really lie inside a wide gap, and make the real one narrower still."], "values": {"formation_energy_eV_per_atom": -2.283, "energy_above_hull_meV_per_atom": 0, "band_gap_eV": 5.46, "gap_is_direct": true, "least_direct_gap_eV": 5.46, "density_g_per_cm3": 4.65, "volume_Å3_per_atom": 12.71, "magnetic_order_without_4f_moments": "none", "dimensions_of_bonding": 3, "is_polar": false, "nearest_neighbours_Å": {"O–H": 0.96, "Nd–O": 2.42, "H–Cl": 2.55}, "neighbours": {"Nd": "6 O at 2.42 to 2.50 Å and 3 Cl (2 at 3.01 and 1 at 3.11 Å)", "O1": "1 H at 0.97 Å and 3 Nd (1 at 2.42 and 2 at 2.50 Å)", "O2": "1 H at 0.96 Å and 3 Nd (1 at 2.45 and 2 at 2.48 Å)", "H1": "1 O at 0.97 Å, facing 2 Cl at 2.55 Å (O–H···Cl 120°)", "H2": "1 O at 0.96 Å, facing 1 Cl at 2.78 Å (O–H···Cl 168°)", "Cl": "2 H at 2.55 Å (bonded to other atoms) and 3 Nd (2 at 3.01 and 1 at 3.11 Å)"}, "shortest_distances_of_other_pairs_Å": {"Nd–Nd": 3.89}, "lowest_mixture_of_other_formulas": [{"formula": "NdCl3·6H2O", "space_group": "P2/c", "share_of_atoms": 0.407, "formation_energy_eV_per_atom": -1.374, "structure_is_from": "the Materials Project"}, {"formula": "NdOCl", "space_group": "P4/nmm", "share_of_atoms": 0.333, "formation_energy_eV_per_atom": -3.391, "structure_is_from": "the Materials Project"}, {"formula": "Nd(OH)3", "space_group": "P6_3/m", "share_of_atoms": 0.259, "formation_energy_eV_per_atom": -2.071, "structure_is_from": "the Materials Project"}], "energy_above_that_mixture_meV_per_atom": -56}, "measured": ["Measured at 141 K: a = 6.198 Å, b = 3.871 Å, c = 6.810 Å and β = 113.31° (Zehnder et al., Inorganic Chemistry, 2010; COD 4315690). The relaxed volume is 1.7% larger. In the measured cell, the relaxed fractional coordinates put every atom within 0.07 Å of its measured place.", "Measured: volume 12.51 Å³/atom (141 K, diffraction)."], "structure": {"cell": {"a": 6.226, "b": 3.889, "c": 6.863, "beta": 113.37}, "sites": [["Nd", "2e", 0.188, 0.25, 0.3655], ["O", "2e", 0.0754, 0.25, 0.6654], ["O", "2e", 0.6008, 0.25, 0.419], ["H", "2e", 0.202, 0.25, 0.8041], ["H", "2e", 0.6128, 0.25, 0.2831], ["Cl", "2e", 0.747, 0.25, 0.9412]], "relaxed_in": "r²SCAN", "before_relaxation": {"source": "a measured one from the Crystallography Open Database", "space_group": "P2_1/m", "cell": {"a": 6.198, "b": 3.871, "c": 6.81, "beta": 113.31}, "sites": [["Nd", "2e", 0.1884, 0.25, 0.3662], ["O", "2e", 0.0752, 0.25, 0.6665], ["O", "2e", 0.5995, 0.25, 0.4196], ["H", "2e", 0.2117, 0.25, 0.8033], ["H", "2e", 0.6131, 0.25, 0.281], ["Cl", "2e", 0.7465, 0.25, 0.9404]]}}, "notes_on_the_results": {"notes": ["Through its 6 O and 3 Cl, Nd shares faces with 2 Nd, and edges with 6 Nd.", "The formation energy is relative to double hcp Nd, O₂ molecules, H₂ molecules and Cl₂ molecules.", "An estimate puts this formula's other structure higher. It rests on a stored DFT result in VASP's r²SCAN, shifted by a fit to the scale of our DFT code's r²SCAN. Only the shift depends on a structure that a learned potential relaxed. The nearest is in space group Pnma, and is estimated to lie about 5 meV per atom higher.", "The relaxed crystal is itself among the listed phases, one from the Materials Project, and the Materials Project or the COD lists a sample in its space group.", "No moments survive from a start with parallel spins.", "The band gap is direct, at Γ."]}, "run_times": {"relaxation_and_ground_state": ["Our DFT code, r²SCAN single point, 2 runs (12 atoms): 9 s (60 k-points, spin-polarised) and 13 s (240 k-points) on 4 vCPUs.", "Our DFT code, r²SCAN relaxation (12 atoms, 60 k-points, 7 steps): 13 s on 4 vCPUs (AMD EPYC).", "Our DFT code, r²SCAN single point with band energies (12 atoms, 60 k-points, bands at 146 k-points): 7 s on 16 vCPUs (AMD EPYC).", "Our DFT code, r²SCAN single point with band energies (12 atoms, 60 k-points, bands at 6 k-points): 8 s on 4 vCPUs (AMD EPYC).", "Together these used 4.7 vCPU-minutes."]}}